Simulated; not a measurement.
{"formula": "BiAl2S4", "space_group": "P4/nnc", "property": "shifts of the vibrations at Γ with pressure", "method": {"name": "harmonic modes at Γ, from force constants by perturbation theory in r²SCAN, in cells with 2% less and more volume, with the shape and atoms relaxed", "program": "The DFT code, with our own scripts for the modes and their slopes", "known_error": "In our tests on 14 insulators without moments, half of 62 measured slopes, all under 10 cm⁻¹ per GPa, were met within 0.4, and nine in ten within 1.1."}, "notes": ["A Grüneisen parameter is −d ln ν/d ln V, and a slope is that times the frequency over the bulk modulus, both at zero pressure and 0 K.", "Under 50 cm⁻¹ neither a Grüneisen parameter nor a slope counts as a value, since a small error in the forces can change them much.", "In our tests, two codes' Grüneisen parameters differed by up to 0.15 for lines above 170 cm⁻¹, and mostly by up to 0.4 for those from 90 to 150, and none under 90 was compared. For a line near 90 cm⁻¹ that pressure softens fast, they were −5.9 and −4.4.", "Polar modes are taken at their transverse frequencies.", "The vibrations are calculated without spin–orbit coupling, which can shift them with such heavy atoms.", "The remaining notes are on the crystal's structure and ground state.", "Without spin–orbit coupling, the gap in r²SCAN of a compound of Pb, Bi or Po can be far wider than the real one, as it is in PbTe and Bi₂Te₃.", "With spin–orbit coupling a gap in r²SCAN is usually too narrow, so it needn't be nearer the real one than the gap without."], "values": {"highest_mode_slope_cm-1_per_GPa": 7.2, "highest_mode_gruneisen_parameter": 0.32, "least_gruneisen_parameter_of_modes_from_50_cm-1": -0.2, "modes": [{"frequency_cm-1": 38, "symmetry": "Eg", "allowed_in": "Raman", "gruneisen_parameter": null, "slope_cm-1_per_GPa": null, "kinetic_energy_and_motion": "Bi 79%, S 16%"}, {"frequency_cm-1": 48, "symmetry": "A2g", "allowed_in": "neither Raman nor infrared", "gruneisen_parameter": null, "slope_cm-1_per_GPa": null, "kinetic_energy_and_motion": "Bi 100%"}, {"frequency_cm-1": 55, "symmetry": "Eu", "allowed_in": "infrared", "gruneisen_parameter": 0.7, "slope_cm-1_per_GPa": 1.5, "kinetic_energy_and_motion": "Bi 81%"}, {"frequency_cm-1": 62, "symmetry": "Eg", "allowed_in": "Raman", "gruneisen_parameter": 0.8, "slope_cm-1_per_GPa": 2.2, "kinetic_energy_and_motion": "Bi 93%"}, {"frequency_cm-1": 72, "symmetry": "Eu", "allowed_in": "infrared", "gruneisen_parameter": 0.6, "slope_cm-1_per_GPa": 1.7, "kinetic_energy_and_motion": "S 46%, Al 29%, Bi 25%"}, {"frequency_cm-1": 74, "symmetry": "A2u", "allowed_in": "infrared", "gruneisen_parameter": 0.0, "slope_cm-1_per_GPa": 0.1, "kinetic_energy_and_motion": "Bi 46%, S 37%, Al 17%"}, {"frequency_cm-1": 81, "symmetry": "Eg", "allowed_in": "Raman", "gruneisen_parameter": 1.6, "slope_cm-1_per_GPa": 5.6, "kinetic_energy_and_motion": "S 64%, Al 36%"}, {"frequency_cm-1": 102, "symmetry": "B2g", "allowed_in": "Raman", "gruneisen_parameter": 1.9, "slope_cm-1_per_GPa": 8.4, "kinetic_energy_and_motion": "S 66%, Al 34%"}, {"frequency_cm-1": 105, "symmetry": "Eg", "allowed_in": "Raman", "gruneisen_parameter": 1.4, "slope_cm-1_per_GPa": 6.2, "kinetic_energy_and_motion": "S 64%, Al 27%"}, {"frequency_cm-1": 108, "symmetry": "Eu", "allowed_in": "infrared", "gruneisen_parameter": 1.7, "slope_cm-1_per_GPa": 7.6, "kinetic_energy_and_motion": "S 55%, Bi 25%, Al 20%"}, {"frequency_cm-1": 119, "symmetry": "A1g", "allowed_in": "Raman", "gruneisen_parameter": -0.2, "slope_cm-1_per_GPa": -0.9, "kinetic_energy_and_motion": "Bi 100%"}, {"frequency_cm-1": 119, "symmetry": "A1u", "allowed_in": "neither Raman nor infrared", "gruneisen_parameter": -0.1, "slope_cm-1_per_GPa": -0.4, "kinetic_energy_and_motion": "Bi 98%"}, {"frequency_cm-1": 126, "symmetry": "Eu", "allowed_in": "infrared", "gruneisen_parameter": 0.7, "slope_cm-1_per_GPa": 3.7, "kinetic_energy_and_motion": "S 57%, Al 32%"}, {"frequency_cm-1": 130, "symmetry": "Eg", "allowed_in": "Raman", "gruneisen_parameter": 1.0, "slope_cm-1_per_GPa": 5.6, "kinetic_energy_and_motion": "S 58%, Al 30%"}, {"frequency_cm-1": 151, "symmetry": "Eu", "allowed_in": "infrared", "gruneisen_parameter": -0.2, "slope_cm-1_per_GPa": -1.2, "kinetic_energy_and_motion": "S 57%, Al 42%"}, {"frequency_cm-1": 159, "symmetry": "B2u", "allowed_in": "neither Raman nor infrared", "gruneisen_parameter": 0.8, "slope_cm-1_per_GPa": 5.7, "kinetic_energy_and_motion": "S 87%"}, {"frequency_cm-1": 165, "symmetry": "Eg", "allowed_in": "Raman", "gruneisen_parameter": 0.2, "slope_cm-1_per_GPa": 1.2, "kinetic_energy_and_motion": "S 53%, Al 46%"}, {"frequency_cm-1": 175, "symmetry": "B1g", "allowed_in": "Raman", "gruneisen_parameter": 0.59, "slope_cm-1_per_GPa": 4.3, "kinetic_energy_and_motion": "S 77%, Al 23%"}, {"frequency_cm-1": 176, "symmetry": "A2g", "allowed_in": "neither Raman nor infrared", "gruneisen_parameter": 1.17, "slope_cm-1_per_GPa": 8.7, "kinetic_energy_and_motion": "S 91%"}, {"frequency_cm-1": 189, "symmetry": "B2g", "allowed_in": "Raman", "gruneisen_parameter": 0.92, "slope_cm-1_per_GPa": 7.4, "kinetic_energy_and_motion": "S 97%"}, {"frequency_cm-1": 191, "symmetry": "A1u", "allowed_in": "neither Raman nor infrared", "gruneisen_parameter": 0.81, "slope_cm-1_per_GPa": 6.5, "kinetic_energy_and_motion": "S 77%, Al 22%"}, {"frequency_cm-1": 192, "symmetry": "B1u", "allowed_in": "neither Raman nor infrared", "gruneisen_parameter": 0.96, "slope_cm-1_per_GPa": 7.8, "kinetic_energy_and_motion": "S 100%"}, {"frequency_cm-1": 198, "symmetry": "A2u", "allowed_in": "infrared", "gruneisen_parameter": 1.07, "slope_cm-1_per_GPa": 9.0, "kinetic_energy_and_motion": "S 98%"}, {"frequency_cm-1": 199, "symmetry": "Eg", "allowed_in": "Raman", "gruneisen_parameter": 0.36, "slope_cm-1_per_GPa": 3.1, "kinetic_energy_and_motion": "S 90%"}, {"frequency_cm-1": 200, "symmetry": "Eu", "allowed_in": "infrared", "gruneisen_parameter": 0.43, "slope_cm-1_per_GPa": 3.6, "kinetic_energy_and_motion": "S 92%"}, {"frequency_cm-1": 200, "symmetry": "A1g", "allowed_in": "Raman", "gruneisen_parameter": 1.12, "slope_cm-1_per_GPa": 9.5, "kinetic_energy_and_motion": "S 100%"}, {"frequency_cm-1": 202, "symmetry": "B2u", "allowed_in": "neither Raman nor infrared", "gruneisen_parameter": 0.46, "slope_cm-1_per_GPa": 3.9, "kinetic_energy_and_motion": "S 86%"}, {"frequency_cm-1": 210, "symmetry": "A2g", "allowed_in": "neither Raman nor infrared", "gruneisen_parameter": 0.63, "slope_cm-1_per_GPa": 5.6, "kinetic_energy_and_motion": "S 82%, Al 17%"}, {"frequency_cm-1": 213, "symmetry": "B1g", "allowed_in": "Raman", "gruneisen_parameter": 0.42, "slope_cm-1_per_GPa": 3.8, "kinetic_energy_and_motion": "S 96%"}, {"frequency_cm-1": 216, "symmetry": "Eu", "allowed_in": "infrared", "gruneisen_parameter": 0.14, "slope_cm-1_per_GPa": 1.3, "kinetic_energy_and_motion": "S 82%, Al 17%"}, {"frequency_cm-1": 217, "symmetry": "Eg", "allowed_in": "Raman", "gruneisen_parameter": 0.16, "slope_cm-1_per_GPa": 1.5, "kinetic_energy_and_motion": "S 82%, Al 16%"}, {"frequency_cm-1": 220, "symmetry": "A1u", "allowed_in": "neither Raman nor infrared", "gruneisen_parameter": 0.64, "slope_cm-1_per_GPa": 6.0, "kinetic_energy_and_motion": "S 96%"}, {"frequency_cm-1": 293, "symmetry": "B2g", "allowed_in": "Raman", "gruneisen_parameter": 0.14, "slope_cm-1_per_GPa": 1.7, "kinetic_energy_and_motion": "S 73%, Al 27%"}, {"frequency_cm-1": 298, "symmetry": "A2u", "allowed_in": "infrared", "gruneisen_parameter": 0.09, "slope_cm-1_per_GPa": 1.1, "kinetic_energy_and_motion": "S 79%, Al 21%"}, {"frequency_cm-1": 307, "symmetry": "B1u", "allowed_in": "neither Raman nor infrared", "gruneisen_parameter": 0.12, "slope_cm-1_per_GPa": 1.6, "kinetic_energy_and_motion": "S 100%"}, {"frequency_cm-1": 320, "symmetry": "A1g", "allowed_in": "Raman", "gruneisen_parameter": 0.31, "slope_cm-1_per_GPa": 4.1, "kinetic_energy_and_motion": "S 100%"}, {"frequency_cm-1": 352, "symmetry": "A2g", "allowed_in": "neither Raman nor infrared", "gruneisen_parameter": 0.12, "slope_cm-1_per_GPa": 1.8, "kinetic_energy_and_motion": "S 97%"}, {"frequency_cm-1": 355, "symmetry": "B2u", "allowed_in": "neither Raman nor infrared", "gruneisen_parameter": 0.23, "slope_cm-1_per_GPa": 3.4, "kinetic_energy_and_motion": "S 95%"}, {"frequency_cm-1": 355, "symmetry": "A1u", "allowed_in": "neither Raman nor infrared", "gruneisen_parameter": 0.2, "slope_cm-1_per_GPa": 2.9, "kinetic_energy_and_motion": "S 98%"}, {"frequency_cm-1": 358, "symmetry": "B1g", "allowed_in": "Raman", "gruneisen_parameter": 0.3, "slope_cm-1_per_GPa": 4.6, "kinetic_energy_and_motion": "S 95%"}, {"frequency_cm-1": 368, "symmetry": "Eu", "allowed_in": "infrared", "gruneisen_parameter": 0.38, "slope_cm-1_per_GPa": 6.0, "kinetic_energy_and_motion": "Al 56%, S 44%; stretches Al–S"}, {"frequency_cm-1": 369, "symmetry": "B1u", "allowed_in": "neither Raman nor infrared", "gruneisen_parameter": 0.27, "slope_cm-1_per_GPa": 4.2, "kinetic_energy_and_motion": "S 100%; stretches Al–S"}, {"frequency_cm-1": 371, "symmetry": "A1g", "allowed_in": "Raman", "gruneisen_parameter": 0.25, "slope_cm-1_per_GPa": 4.0, "kinetic_energy_and_motion": "S 100%; stretches Al–S"}, {"frequency_cm-1": 374, "symmetry": "Eg", "allowed_in": "Raman", "gruneisen_parameter": 0.56, "slope_cm-1_per_GPa": 8.9, "kinetic_energy_and_motion": "Al 52%, S 48%; stretches Al–S"}, {"frequency_cm-1": 374, "symmetry": "Eu", "allowed_in": "infrared", "gruneisen_parameter": 0.4, "slope_cm-1_per_GPa": 6.3, "kinetic_energy_and_motion": "Al 56%, S 44%; stretches Al–S"}, {"frequency_cm-1": 375, "symmetry": "Eg", "allowed_in": "Raman", "gruneisen_parameter": 0.3, "slope_cm-1_per_GPa": 4.8, "kinetic_energy_and_motion": "Al 55%, S 45%; stretches Al–S"}, {"frequency_cm-1": 416, "symmetry": "A2u", "allowed_in": "infrared", "gruneisen_parameter": 0.24, "slope_cm-1_per_GPa": 4.2, "kinetic_energy_and_motion": "Al 69%, S 31%; stretches Al–S"}, {"frequency_cm-1": 422, "symmetry": "B2g", "allowed_in": "Raman", "gruneisen_parameter": 0.28, "slope_cm-1_per_GPa": 5.1, "kinetic_energy_and_motion": "Al 66%, S 34%; stretches Al–S"}, {"frequency_cm-1": 432, "symmetry": "Eu", "allowed_in": "infrared", "gruneisen_parameter": 0.43, "slope_cm-1_per_GPa": 7.8, "kinetic_energy_and_motion": "Al 61%, S 39%; stretches Al–S"}, {"frequency_cm-1": 441, "symmetry": "Eg", "allowed_in": "Raman", "gruneisen_parameter": 0.44, "slope_cm-1_per_GPa": 8.2, "kinetic_energy_and_motion": "Al 60%, S 39%; stretches Al–S"}, {"frequency_cm-1": 441, "symmetry": "Eu", "allowed_in": "infrared", "gruneisen_parameter": 0.26, "slope_cm-1_per_GPa": 4.9, "kinetic_energy_and_motion": "Al 62%, S 37%; stretches Al–S"}, {"frequency_cm-1": 459, "symmetry": "Eg", "allowed_in": "Raman", "gruneisen_parameter": 0.32, "slope_cm-1_per_GPa": 6.3, "kinetic_energy_and_motion": "Al 63%, S 37%; stretches Al–S"}, {"frequency_cm-1": 474, "symmetry": "B1g", "allowed_in": "Raman", "gruneisen_parameter": 0.24, "slope_cm-1_per_GPa": 4.9, "kinetic_energy_and_motion": "Al 68%, S 32%; stretches Al–S"}, {"frequency_cm-1": 476, "symmetry": "B2u", "allowed_in": "neither Raman nor infrared", "gruneisen_parameter": 0.28, "slope_cm-1_per_GPa": 5.7, "kinetic_energy_and_motion": "Al 68%, S 32%; stretches Al–S"}, {"frequency_cm-1": 504, "symmetry": "A2g", "allowed_in": "neither Raman nor infrared", "gruneisen_parameter": 0.28, "slope_cm-1_per_GPa": 5.9, "kinetic_energy_and_motion": "Al 71%, S 29%; stretches Al–S"}, {"frequency_cm-1": 512, "symmetry": "A1u", "allowed_in": "neither Raman nor infrared", "gruneisen_parameter": 0.21, "slope_cm-1_per_GPa": 4.5, "kinetic_energy_and_motion": "Al 72%, S 28%; stretches Al–S"}, {"frequency_cm-1": 513, "symmetry": "B2g", "allowed_in": "Raman", "gruneisen_parameter": 0.32, "slope_cm-1_per_GPa": 6.9, "kinetic_energy_and_motion": "Al 70%, S 30%; stretches Al–S"}, {"frequency_cm-1": 528, "symmetry": "A2u", "allowed_in": "infrared", "gruneisen_parameter": 0.32, "slope_cm-1_per_GPa": 7.2, "kinetic_energy_and_motion": "Al 78%, S 22%; stretches Al–S"}], "bulk_modulus_GPa": 24, "percent_change_of_axes_for_1_percent_of_volume": {"a": 0.42, "c": 0.16}}, "structure": {"origin_choice": 2, "cell": {"a": 7.621, "c": 11.944}, "sites": [["Bi", "4e", 0.25, 0.25, 0.1188], ["Al", "4c", 0.25, 0.75, 0.75], ["Al", "4d", 0.25, 0.75, 0], ["S", "16k", 0.0895, 0.5944, 0.6251]], "relaxed_in": "r²SCAN", "starting_structure": "a calculated one from the Materials Project"}, "ground_state": {"method": "r²SCAN", "program": "dft", "energy_above_hull_meV_per_atom": 0, "magnetic_order": "none"}, "notes_on_the_results": {"notes": ["A separate calculation of its harmonic spectrum, by frozen waves, found no imaginary mode at its own wavevectors."]}, "run_times": {"this_property": ["r²SCAN relaxation in a fixed cell, 5 runs (28 atoms, 64 k-points): from 12 s (1 step) to 22 s (4 steps) on 16 vCPUs (AMD EPYC), summing to 92 s.", "r²SCAN DFPT Γ-point phonons with their ground state, 3 runs (28 atoms, 18 k-points): 38 to 41 s each on 16 vCPUs (AMD EPYC), summing to 2.0 min.", "Together these used 56 vCPU-minutes."]}}